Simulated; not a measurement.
{"formula": "La2Pt4Ga3Si", "space_group": "P-4m2", "property": "Bader charges", "method": {"name": "r²SCAN, with Bader's analysis of the density", "program": "our DFT code", "known_error": "In our tests on over 100 crystals, our DFT code's and VASP's mean charges of an element differed by 0.01 e in the median, and by about 0.3 e at most, in perchlorates, where our DFT code's match a calculation with all the electrons."}, "notes": ["Sites are numbered by element in the order of the structure's list, and are given only where an element's atoms differ by 0.05 e or more.", "A Bader charge is not an oxidation state: in a salt it's usually smaller, and in an alloy it also counts how the atoms share the space.", "Our own script averages the atoms' charges, and gives any maximum of the density on a bond between two like atoms of a non-metal or metalloid to those atoms.", "Electrons between the atoms, as in an electride, count as an atom's unless the density has a maximum there.", "The values leave out spin–orbit coupling."], "values": {"mean_charges_e": {"La": 1.67, "Pt": -1.33, "Ga": 0.47, "Si": 0.56}, "charges_of_unlike_sites_e": {"Pt1": -1.01, "Pt2": -1.02, "Pt3": -1.64, "Ga1": 0.51, "Ga2": 0.45}, "mean_basin_volumes_Å3": {"La": 20.9, "Pt": 23.9, "Ga": 13.7, "Si": 13.8}}, "structure": {"cell": {"a": 4.348, "c": 10.167}, "sites": [["La", "2g", 0, 0.5, 0.2566], ["Pt", "1a", 0, 0, 0], ["Pt", "1b", 0.5, 0.5, 0], ["Pt", "2g", 0, 0.5, 0.6214], ["Ga", "1c", 0.5, 0.5, 0.5], ["Ga", "2g", 0, 0.5, 0.87], ["Si", "1d", 0, 0, 0.5]], "relaxed_in": "r²SCAN", "starting_structure": "a calculated one from the Alexandria database"}, "ground_state": {"method": "r²SCAN", "program": "our DFT code", "energy_above_hull_meV_per_atom": 18, "magnetic_order": "none"}, "run_times": {"this_property": ["Our DFT code, r²SCAN single point with Bader charges (10 atoms, 486 k-points): 45 s on 4 vCPUs (AMD EPYC)."]}}